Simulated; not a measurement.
{"property": "XPS core-level shifts at a defect", "host": "wurtzite ZnO", "formula": "ZnO", "space_group": "P6_3mc", "defect": "F on a site of O next to Sn on a site of Zn", "symbol": "F_O–Sn_Zn(+1)", "charge": 1, "series": ["Core-level shifts of F in wurtzite ZnO", "Core-level shifts of Sn in wurtzite ZnO", "Core-level shifts of the host's atoms around a guest on a site of O next to Sn on a site of Zn in wurtzite ZnO"], "method": "Every value is calculated by DFT, and not measured, in the plane-wave PAW program VASP 6.6.1. The cell has 140 sites, on a lattice from r²SCAN in our DFT code, with one mean-value k-point, a cutoff of 410 eV, a finer grid for the density than usual and the PAW files F, O, Sn_d and Zn. The start is the lowest state of this charge in an earlier search of many sites, shapes and spins, in r²SCAN and HSE06. Its relaxation is in the meta-GGA r²SCAN, as a closed shell. That state's bonds, charges and core levels are used to choose at most three atoms, within 5.5 Å of the defect. On that structure, r²SCAN, the screened hybrid HSE06 and the GGA PBEsol give each one's binding energy as the difference of two total energies (ΔSCF), without and with a whole core hole. Its electron leaves the cell, the valence electrons relax, and the atoms and the other core electrons are held. The hole has no spin, and there is no spin–orbit coupling. Such an energy holds a constant of the PAW file, so only its shift is given, from a reference in the same supercell. Our own code aligns each cell with the perfect one by its far atoms' core levels, and takes out the potential of a charged defect's images, as Kumagai and Oba's point charges (Phys. Rev. B 89, 195205) in the crystal's calculated static permittivity. Bader charges are from critic2, with the smooth valence density summed in the whole density's basins, so they can differ from all-electron ones. The warm-ups start from neutral atoms' density, which in a charged cell draws a harmless warning from VASP's mixer (BRMIX).", "definitions": "A positive shift is to a higher binding energy. It's that between two peaks of one sample, with one Fermi level, in the limit of few defects. A defect that moves the Fermi level also moves all the peaks together, which isn't counted. A charged defect's own potential is counted, with no screening by free carriers or by a nearby defect of the other sign. The initial-state part is from the Kohn–Sham core level in the ground state, and the screening part is the rest, which is negative where the electrons screen the hole better than at the reference. The final state is the one that an SCF with a closed shell reached, and there are no satellites, widths or intensities. Few atoms lie beside a dilute defect, so a shift doesn't show that its peak could be seen. A small v is a vacancy.", "lab_check": "This method missed its lab check, whose mark was a mean miss of 25%. On 36 shifts of a host's atom with one or two known bonds changed, r²SCAN's mean miss was 0.63 eV, or 56% of the measured shifts' mean size (59% in HSE06 and 52% in PBEsol). Of the 34 that were measured at 0.3 eV or more, it gave 33 the right sign and 1 almost no shift, but it gave the smaller shift of Si–H in silicon the wrong sign. All are lines of O, C, Si, Ge or As, so no metal's line was checked, and none was measured at a lone defect in a bulk crystal. They are of the same bond at a surface, at an interface or in a film, where its strain, screening and charge differ. Our shift was too large in 13 of the 14 where our defect was charged (mostly O–H), and too small in 15 of the 22 where it was neutral. On 6 shifts between two forms of a guest, mostly in heavily doped or implanted samples, r²SCAN's mean miss was 2.55 eV (89%), with every sign right. Most of that miss is from two shifts in SiO₂ between forms of opposite charge, which it made about 2.5 times too large.", "known_error": "In our tests in r²SCAN, a cell about twice as large moved 35 shifts at 16 charged defects by a mean 0.02 eV (1.5% of their mean size) and at most 0.08, and 12 shifts at 6 neutral ones by a mean 0.04 eV (6%) and at most 0.15, at a deep defect in silicon. A cutoff of 600 eV with harder PAW files for the light elements moved 20 shifts by a mean 0.01 eV (0.7%). Like atoms' core levels in the perfect cells differ by up to 0.04 eV, and mostly by under 0.01, so a shift of under 0.1 eV means little. Searching 61 defects again, with three times the random moves, found a lower state at 7 of their 183 stable charges (4%).", "lines": [{"line": "F 1s", "atom": "F1", "which": "the defect's own F", "neighbours_in_r²SCAN": "3 Zn at 2.06 Å and 2 O at 2.64 to 2.65 Å", "Bader_charge_in_r²SCAN_e": -0.82, "against": "the line of F_O(+1) in the same crystal", "shift_eV": {"r²SCAN": -0.85, "HSE06": -0.94, "PBEsol": -0.7}, "agreement_between_methods": "The three methods agree on the sign. They span 0.24 eV, or 29% of their mean size.", "parts_in_r²SCAN_eV": {"initial_state": -0.81, "screening": -0.04}, "alignment_and_images_included_in_r²SCAN_eV": 0.14, "reference_sites_in_r²SCAN": [{"neighbours": "4 Zn at 2.16 to 2.20 Å", "Bader_charge_e": -0.8}]}, {"line": "Sn 3d", "atom": "Sn2", "which": "the defect's own Sn", "neighbours_in_r²SCAN": "3 O at 2.09 to 2.10 Å", "Bader_charge_in_r²SCAN_e": 1.42, "against": "the line of Sn_Zn(+2) in the same crystal", "shift_eV": {"r²SCAN": -1.67, "HSE06": -1.86, "PBEsol": -1.48}, "agreement_between_methods": "The three methods agree on the sign. They span 0.38 eV, or 23% of their mean size.", "parts_in_r²SCAN_eV": {"initial_state": -1.49, "screening": -0.18}, "alignment_and_images_included_in_r²SCAN_eV": -0.36, "reference_sites_in_r²SCAN": [{"neighbours": "4 O at 1.97 to 1.99 Å", "Bader_charge_e": 2.32}]}, {"line": "O 1s", "atom": "O6", "which": "the O whose bonds the defect changes most, or one of several such, which is on or near a site of its own, 2.1 Å from the nearest part of the defect", "neighbours_in_r²SCAN": "3 Zn at 1.99 to 2.03 Å and 1 Sn at 2.09 Å", "Bader_charge_in_r²SCAN_e": -1.28, "against": "the line of O in the perfect crystal", "shift_eV": {"r²SCAN": 0.6, "HSE06": 0.62, "PBEsol": 0.57}, "agreement_between_methods": "The three methods agree on the sign. They span 0.05 eV, or 8% of their mean size.", "parts_in_r²SCAN_eV": {"initial_state": 0.81, "screening": -0.21}, "alignment_and_images_included_in_r²SCAN_eV": 0.49, "reference_sites_in_r²SCAN": [{"neighbours": "4 Zn at 1.97 to 1.98 Å", "Bader_charge_e": -1.27}]}], "structure_in_r²SCAN": {"shape": "One F lies between the sites, with 3 Zn at 2.06 Å and 2 O at 2.64 to 2.65 Å. One Sn lies on a 4-fold site of Zn, with 3 O at 2.09 to 2.10 Å. A 4-fold site of O is empty, 1.01 Å from the F and 1.74 Å from the Sn. Those two atoms are 2.75 Å apart.", "largest_force_eV_per_Å": 0.04, "triplet_above_the_closed_shell_at_this_structure_and_k_point_eV": 1.96, "nearest_and_most_shifted_atoms": {"columns": "atom, x, y and z (Å from the defect's middle), Bader charge (e), and initial-state shift (eV; F 1s, O 1s, Sn 3d and Zn 2p) from its own site in the perfect crystal, or for one of the defect's own atoms from its reference", "rows": ["F1 -0.003 1.167 -0.455 -0.82 -0.81", "Sn2 0.003 -1.406 0.516 +1.42 -1.49", "Zn3 -1.766 1.345 0.591 +1.27 +0.87", "Zn4 1.762 1.344 0.592 +1.27 +0.87", "Zn5 0.002 0.306 -2.328 +1.28 +0.81", "O6 1.605 -2.625 -0.044 -1.28 +0.81", "O7 -1.602 -2.623 -0.042 -1.28 +0.81", "O8 0.000 -1.707 2.594 -1.28 +0.75", "O9 -1.683 3.170 -0.061 -1.26 +0.25", "O10 1.682 3.168 -0.061 -1.26 +0.25", "O11 -1.664 1.207 -2.729 -1.27 +0.35", "O12 1.666 1.206 -2.728 -1.27 +0.36", "Zn13 -1.629 3.060 -2.035 +1.29 +0.27", "Zn14 1.630 3.061 -2.038 +1.29 +0.27", "Zn15 0.000 3.998 0.554 +1.28 +0.28", "Zn16 -0.002 0.236 3.193 +1.27 +0.65", "O17 0.001 -1.612 -2.644 -1.28 +0.65"]}, "references": {"F_O(+1)": "One F lies on a 4-fold site of O, with 4 Zn at 2.16 to 2.20 Å.", "Sn_Zn(+2)": "One Sn lies on a 4-fold site of Zn, with 4 O at 1.97 to 1.99 Å."}, "primitive_cell_Å": ["3.2354 0.0000 0.0000", "-1.6177 2.8020 0.0000", "0.0000 0.0000 5.2115"], "supercell_matrix": [[2, 4, -1], [1, -3, -1], [-4, -3, -1]], "nearest_image_Å": 12.4}, "run_times": ["r²SCAN relaxation in VASP, with core levels and a triplet's single point, 3 runs (140 atoms): 726 to 1,095 s each on 16 vCPUs (AMD EPYC, Intel Xeon).", "r²SCAN relaxation of the perfect cell in VASP, with core levels (140 atoms): 606 s on 16 vCPUs (AMD EPYC).", "r²SCAN single point in VASP, and its Bader charges in critic2, 4 runs (140 atoms): 334 to 525 s each on 16 vCPUs (AMD EPYC).", "r²SCAN single points without a core hole and with each, in VASP, from a semilocal warm-up, 4 runs (140 atoms): 648 to 1,018 s each on 16 vCPUs (AMD EPYC, Intel Xeon).", "HSE06 single point without a core hole, in VASP, from a semilocal warm-up, 4 runs (140 atoms): 999 to 1,741 s each on 16 vCPUs (AMD EPYC, Intel Xeon).", "HSE06 single point with a core hole, in VASP, from a semilocal warm-up, 6 runs (140 atoms): 1,111 to 2,056 s each on 16 vCPUs (AMD EPYC).", "PBEsol single points without a core hole and with each, in VASP, from a semilocal warm-up, 4 runs (140 atoms): 322 to 896 s each on 16 vCPUs (AMD EPYC).", "PBEsol single point without a core hole, in VASP, from a semilocal warm-up (140 atoms): 241 s on 16 vCPUs (AMD EPYC)."]}